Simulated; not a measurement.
{"formula": "Pt2SnO6", "space_group": "C2/m", "property": "large polarons", "method": {"name": "r²SCAN+rVV10, by Fröhlich's model and Feynman's solution of it, from the band masses, the Born charges and the vibrations at Γ, with the response to a field in r²SCAN", "program": "dft", "known_error": "In our tests on six simple semiconductors and halides, the electrons' coupling lay within 20% of the value that follows from measurements in five (listed by Devreese, arXiv:cond-mat/0004497) and was half of it in CuCl (whose measured phonon we took from memory), and holes, edges of d or f bands and compounds of Pb, Bi or Po weren't tested."}, "notes": ["Spin–orbit coupling is left out. Where an edge is made of the levels of Pt or Sn, other than s levels, it can change that carrier's mass severalfold, and the other values change with the mass.", "Masses are in electron masses, at the polar phonons' energy from each band edge, and α is the Fröhlich coupling. The model leaves out short-range forces, which can trap a carrier whatever its α.", "Here k is in the reciprocal vectors of the cell that is given.", "The remaining notes are on the crystal's structure and ground state.", "In our tests on compounds of Rh, Ir, Pd, Pt or Au with oxygen or a halogen, the gap in r²SCAN+rVV10 was typically 30 to 50% narrower than HSE06's, which may itself be too wide."], "caution": "Some of these results are doubtful; see the notes after them.", "structure": {"cell": {"a": 12.331, "b": 3.149, "c": 5.572, "beta": 92}, "sites": [["Pt", "4i", 0.3331, 0, 0.6625], ["Sn", "2a", 0, 0, 0], ["O", "4i", 0.1658, 0, 0.1089], ["O", "4i", 0.1727, 0, 0.57], ["O", "4i", 0.4928, 0, 0.7556]], "relaxed_in": "r²SCAN+rVV10", "starting_structure": "a calculated one from the Alexandria database"}, "values": {"electron_frohlich_coupling": null, "electron_polaron_binding_meV": null, "electron_polaron_mass_m_e": null, "hole_frohlich_coupling": 2.15, "hole_polaron_binding_meV": 106, "hole_polaron_mass_m_e": 4.6, "mean_longitudinal_polar_phonon_meV": 52}, "ground_state": {"method": "r²SCAN+rVV10", "program": "dft", "energy_above_hull_meV_per_atom": 116, "magnetic_order": "none"}, "notes_on_the_results": {"notes": ["ε∞ is 6.06 and ε₀ is 9.57, and 1/ε∞ − 1/ε₀, as a mean over directions, is 0.0621. The longitudinal polar modes that screen most lie between 10 and 79 meV. One mean stands for them only roughly.", "Electrons, at Γ: the conductivity mass is 0.98, and α uses ⟨√m⟩² = 1.0. Summed over the polar modes, α is 1.12, and with a mean phonon of 50 meV the length √(ħ/2mω) is 8.6 Å. The polaron is bound by 57.2 meV, and its mass is 1.2. None of these numbers for the electrons counts as a value, since in r²SCAN+rVV10 another valley at a point near k = (0, 0.34, 0.5), or a flat stretch of the band, lies within 0.05 eV of their edge, and the model leaves that out.", "Holes, at a point near k = (0.67, 0.03, 0.11): the conductivity mass is 2.4, and α uses ⟨√m⟩² = 3.5. Summed over the polar modes, α is 2.15, and with a mean phonon of 48 meV the length √(ħ/2mω) is 4.8 Å. The polaron is bound by 106 meV, and its mass is 4.6. With the band's anisotropy, the coupling is taken to add to the polaron's mass as α = 3.04 would in a round band. By direction and band, the masses run from about 0.87 to 11 or more, so one mass stands for them only roughly. So heavy a carrier, with so short a length, may really be a small polaron, which this model doesn't describe."]}, "run_times": {"this_property": ["r²SCAN+rVV10 finite-difference Γ-point phonons with their ground state (9 atoms, 162 k-points): 49 s on 16 vCPUs (Intel Xeon).", "r²SCAN DFPT permittivity and Born charges with their ground state (9 atoms, 162 k-points, further k-points of its own for the field's response): 10 s on 16 vCPUs (AMD EPYC).", "r²SCAN+rVV10 single point with band energies, 5 runs (9 atoms, 80 k-points): from 10 s (bands at 1 k-point) to 16 s (bands at 105 k-points) on 4 vCPUs (Intel Xeon), summing to 61 s.", "r²SCAN+rVV10 single point with band energies (9 atoms, 80 k-points, bands at 393 k-points): 11 s on 16 vCPUs (Intel Xeon).", "Together these used 23 vCPU-minutes."]}}